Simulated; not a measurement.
{"formula": "ZrS2", "space_group": "P-3m1", "property": "phonon-limited carrier mobility", "of": {"carriers": "electrons"}, "method": {"name": "Iterated Boltzmann equation with all phonons and electron–phonon matrix elements in PBEsol at the structure given, dipoles and quadrupoles included, on bands that our own script fitted to HSE06's, without spin–orbit coupling", "program": "ABINIT 10.8.3, and our DFT code for HSE06's bands", "known_error": "It leaves out defects, dopants and two-phonon scattering, and in our tests on ten mobilities it gave 0.7 to 3.2 times the measured value, and typically 1.7 times."}, "notes": ["The conductivity mass is the harmonic mean over three axes.", "Values without an axis are means over directions.", "The phonon that bends the layers is hard to interpolate, and our own script may have corrected it, which moved that phonon by 15 to 27% in two tests.", "The acoustic phonons' share is that of the resistivity's mean over directions, on the coarser mesh of wavevectors.", "The remaining notes are on the crystal's structure and ground state.", "The gap in r²SCAN+rVV10 is typically 20 to 30% too narrow, by our tests."], "values": {"drift_mobility_300K_cm2_per_V_s": 30, "drift_mobility_by_axis_300K_cm2_per_V_s": {"a": 38, "c": 13}, "weighted_mobility_300K_cm2_per_V_s": 89, "diffusion_coefficient_300K_cm2_per_s": 0.78, "momentum_relaxation_time_300K_fs": 12, "acoustic_branches_share_of_resistance_to_nearest_5_percent": 10, "conductivity_mass_300K_in_electron_masses": 0.73, "conductivity_mass_by_axis_300K_in_electron_masses": {"a": 0.54, "c": 2.3}, "density_of_states_mass_of_all_valleys_300K_in_electron_masses": 2.1, "effective_density_of_states_300K_1e19_per_cm3": 7.5, "modelled_seebeck_coefficient_at_1e18_per_cm3_300K_microvolt_per_K": -530, "modelled_highest_power_factor_300K_microwatt_per_cm_K2": 9.5, "electronic_permittivity": 8.2, "static_permittivity": 37.3, "highest_phonon_energy_meV": 43}, "structure": {"cell": {"a": 3.674, "c": 5.862}, "sites": [["Zr", "1a", 0, 0, 0], ["S", "2d", "1/3", "2/3", 0.2461]], "relaxed_in": "r²SCAN+rVV10", "starting_structure": "a calculated one from the Materials Project"}, "ground_state": {"method": "r²SCAN+rVV10", "program": "our DFT code", "energy_above_hull_meV_per_atom": 0, "magnetic_order": "none"}, "notes_on_the_results": {"notes": ["The electrons lie in three valleys at L.", "The permittivities are PBEsol's, with its gap widened by 0.89 eV, as much as HSE06 widens it between PBEsol's edges. With so large a part from the lattice, this calculation tends to overstate the static permittivity, sometimes twofold or more. 1/ε∞ − 1/ε₀, together with the polar phonons' energy, sets how strongly those of long wavelength scatter. At shorter wavelengths the scattering keeps more of PBEsol's own screening.", "The Seebeck coefficient and the power factor are from a model with these carriers alone, in which the conductivity is a power of the energy, fitted to the Boltzmann equation's solution. The power factor is the highest within the doping that the model covers, at about 8 × 10¹⁹ per cm³. The model leaves out scattering by dopants, screening by their carriers, and phonon drag. In our tests on 19 samples of seven crystals, within the doping that it covers, the model gave 0.3 to 1.4 times the measured Seebeck coefficients, and typically 0.8 times. It gave 1.2 to 6 times four measured power factors.", "With PBEsol's own bands (conductivity mass 0.7 mₑ) and electronic permittivity (10.0), the mobility would be about 1.2 times as high. With a third as many wavevectors for the carriers, the mobility is 8% higher. That is for the mean. The coarser mesh gives 42 in the basal plane and 14 along c.", "A first run, on a mesh of 44×44×10 wavevectors for the carriers, gave 32 cm²/(V s) as a mean over directions, with 41 in the basal plane and 14 along c. Since a third as many changed that by over 25% in at least one direction, a second run was made on 62×62×14, and the other numbers here are from that.", "The mobility across the layers, which are taken as perfectly stacked, may be far too high. In the one crystal that we tested, the electrons' came out at five to seven times the measured one."]}, "run_times": {"this_property": ["ABINIT, PBEsol search for band valleys with its ground state (3 atoms): 48 s on 32 vCPUs (AMD EPYC).", "ABINIT, PBEsol DFPT electron–phonon coupling with its ground state and iterative Boltzmann mobilities, 2 runs (3 atoms, 75-point q-mesh): 16 min (k-meshes up to 62×62×14 near the band edge) and 30 min (k-meshes up to 44×44×10 near the band edge) on 60 vCPUs."]}}